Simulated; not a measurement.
{"formula": "GeO", "space_group": "Pca2_1", "property": "point defect", "of": {"defect": "Ga on Ge's site"}, "method": {"name": "HSE06 supercell at one k-point, with the atoms held where r²SCAN+rVV10 left them after a search in PBEsol, and corrected for its size", "program": "VASP 6.6.1, with our DFT code for the band gap and the permittivities, and pydefect 0.10.1 for the correction", "known_error": "Twenty donors' levels were 0.13 eV from measured ones on average, but the eight deeper than 0.1 eV were 0.3 off and the worst 1.2; it binds localised holes less deeply than our study in r²SCAN, by up to 2 eV in the widest gaps."}, "notes": ["Charges from +1 to −1 were calculated, in a supercell of 64 atoms whose images lie 10.5 Å apart. There, at one mean-value k-point, away from Γ, VASP relaxed eight defect structures with PBEsol, and then, with r²SCAN+rVV10, the best at each charge that the defect held. A relaxation stops, often at its first step in the second functional, once it is predicted to gain under 4 meV more in the first or 8 meV in the second, and that gain is counted. One that runs out of steps may have up to 50 meV left. The size correction (after Kumagai and Oba) uses a static permittivity of 8.1 to 11.7 by axis.", "Only the nearest neighbours are listed, so longer bonds may be left out.", "The remaining notes are on the crystal's structure and ground state.", "The gap in r²SCAN+rVV10 is typically 20 to 30% too narrow, by our tests."], "caution": "Some of these results are doubtful; see the notes after them.", "values": {"host_band_gap_eV": 2.71, "stable_charges": [0, -1], "further_charges_may_be_stable": true, "transition_levels": [{"charges": "0/-1", "above_valence_band_eV": 0.86, "below_conduction_band_eV": 1.86}]}, "structure": {"cell": {"a": 5.054, "b": 5.268, "c": 4.739}, "sites": [["Ge", "4a", 0.0372, 0.22, 0], ["O", "4a", 0.1232, 0.0951, 0.369]], "relaxed_in": "r²SCAN+rVV10", "starting_structure": "a guess, made by putting other elements into another crystal's structure, and relaxing or resizing it with learned potentials"}, "ground_state": {"method": "r²SCAN+rVV10", "program": "our DFT code", "energy_above_hull_meV_per_atom": 170, "magnetic_order": "none"}, "notes_on_the_results": {"notes": ["VASP then ran HSE06 on three of the defect's structures and on the perfect cell, with the atoms held. Those are the states that were stable in r²SCAN or might become so, and the hybrid hasn't tested any other charge. The valence-band top is the perfect cell's highest level, moved by r²SCAN's step from its k-point to the true top, and the gap of 2.7 eV is HSE06's by our DFT code.", "As the Fermi level rises through the gap, the defect's charge goes from 0 to −1. (0/−1) lies 0.86 eV above the valence-band top and 1.86 eV below the conduction-band bottom. No positive state was found to be stable in the gap (but no starting structure put a second hole into the first one's distortion).", "Counting from the valence-band top, the study from r²SCAN+rVV10's energies, in the same gap, has (0/−1) at 1.00 eV. That study's energy at a charge of 0 isn't plain r²SCAN's, whose self-interaction tends to spread a carrier. The trapped hole's energy is taken from its orbital, as calculated in the same structure without that carrier.", "At a charge of −1, it has 3 O at 2.05 to 2.11 Å, where Ge had 3 O at 1.92 to 1.95 Å. At a charge of 0, with one unpaired electron and 54% of the atoms' spin on one Ga, it has 3 O at 1.93 Å, where Ge had 3 O at 1.92 to 1.95 Å.", "With self-interaction taken out, the study in r²SCAN traps a hole 1.00 eV from the valence-band top, at a charge of 0. Methods can differ by half an eV or more on such a carrier, even on one structure.", "HSE06 often makes so wide a gap too narrow, by a few tenths of an eV or, in the widest, by over 2 eV, so levels may lie further from one edge or both than is given, and one just inside the true gap may be missed."]}, "run_times": {"this_property": ["Our DFT code, r²SCAN single point, 2 runs (8 atoms): 8 s (96 k-points) and 16 s (300 k-points) on 4 vCPUs (AMD EPYC).", "Our DFT code, r²SCAN single point with band energies, 2 runs (8 atoms, 96 k-points): 10 s (bands at 21 k-points) and 19 s (bands at 114 k-points) on 4 vCPUs (AMD EPYC).", "Our DFT code, HSE06 single point with band energies (8 atoms, 5×5×5 k-mesh, bands at 2 k-points): 34 s on 16 vCPUs (AMD EPYC).", "Our DFT code, r²SCAN single point with band energies (8 atoms, 192 k-points, bands at 4 k-points): 9 s on 4 vCPUs (AMD EPYC).", "Our DFT code, r²SCAN DFPT Γ-point phonons, permittivity and Born charges with their ground state (8 atoms, 108 k-points, further k-points of its own for the field's response): 20 s on 16 vCPUs (AMD EPYC).", "pydefect, finite-size charge corrections, 14 runs: 2 to 4 s each on 4 vCPUs (AMD EPYC), summing to 35 s.", "Its runs, timed or not, include those on the perfect crystal, and the semilocal search for the defect's structures."]}}